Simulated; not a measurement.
{"formula": "NaYUS4", "space_group": "Imma", "property": "effective masses", "method": {"name": "r²SCAN+rVV10 without spin–orbit coupling or phonons, as the bare bands' conductivity masses, averaged over each edge's carriers at 300 K", "program": "The DFT code and BoltzTraP2 26.3.1"}, "notes": ["A carrier's mass is the harmonic mean over directions.", "The distance to the next band is the least at one k-point, among the states within 0.1 eV of the edge.", "The masses are averaged over magnetic domains.", "The moments are held in their order, which a real crystal may have lost at 300 K. Another order, even of nearly the same energy, can halve or double a heavy mass.", "In reality an actinide's 5f bands are much changed by spin–orbit coupling and by correlation, which are left out, so the figures for any edge that is made of them are only a rough guide.", "The remaining notes are on the crystal's structure and ground state.", "A partly filled 5f shell has several states in r²SCAN, and a calculation can end in one that is up to 0.1 eV per atom above the lowest, with another gap and another ranking of the magnetic orders.", "The ground state's moments on uranium are the spins alone, without the orbital moments that spin–orbit coupling brings. The real moments on uranium, and their order, may be quite different, or they may vanish.", "r²SCAN puts the filled 5f levels of uranium too high and the empty ones too low, so the real gap may be much wider than r²SCAN's.", "With spin–orbit coupling a gap in r²SCAN+rVV10 is usually too narrow, so it needn't be nearer the real one than the gap without.", "r²SCAN+rVV10 can choose the wrong magnetic order, or give one to a crystal that really has none."], "caution": "Some of these results are doubtful; see the notes after them.", "structure": {"cell": {"a": 8.02, "b": 8.294, "c": 11.332}, "sites": [["Na", "4e", 0, 0.25, 0.6333], ["Y", "4c", 0.25, 0.25, 0.25], ["U", "4a", 0, 0, 0], ["S", "8h", 0, 0.0261, 0.2371], ["S", "8i", 0.223, 0.25, 0.0083]], "relaxed_in": "r²SCAN+rVV10", "starting_structure": "a calculated one from the Alexandria database"}, "values": {"electron_mass_mₑ": 4.8, "electron_masses_by_direction_mₑ": {"along c": 3.8, "along b": 4.4, "along a": 7.5}, "electron_density_of_states_mass_mₑ": 6.0, "effective_density_of_conduction_states_at_300_K_per_cm3": 3.7e+20, "distance_to_the_next_conduction_band_of_its_spin_eV": 0.0, "hole_mass_mₑ": 3.2, "hole_masses_by_direction_mₑ": {"along b": 1.2, "along c": 21, "along a": 42}, "hole_density_of_states_mass_mₑ": 4.3, "effective_density_of_valence_states_at_300_K_per_cm3": 2.3e+20, "distance_to_the_next_valence_band_of_its_spin_eV": 0.09}, "ground_state": {"method": "r²SCAN+rVV10", "program": "dft", "energy_above_hull_meV_per_atom": 64, "magnetic_order": "antiferromagnetic"}, "notes_on_the_results": {"notes": ["The gap of these bands, 0.63 eV, is well under HSE06's, 2.48, so their edges may be other states than the real ones, or have other shapes.", "The magnetic cell is twice as large as the crystal's primitive cell. That folds the bands, so the next band can be the same one, brought from another wavevector."], "on_the_method": {"known_error": "We have no test on magnets or on bands as narrow as its electrons' and holes', whose masses depend strongly on the functional, and whose real carriers often hop as small polarons."}}, "run_times": {"this_property": ["r²SCAN+rVV10 single point with band energies, 5 runs (28 atoms, 108 k-points, spin-polarised): from 4.2 min to 5.3 min (both of those: bands at 320 k-points) on 16 vCPUs (Intel Xeon), summing to 23 min.", "BoltzTraP2, band interpolation and Boltzmann transport (28 atoms, 16 bands, 241 irreducible k-points): 4 s on 4 vCPUs (AMD EPYC).", "Together these used 6.1 vCPU-hours."]}}